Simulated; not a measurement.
{"formula": "BaAu9Bi2", "space_group": "R-3m", "property": "Mössbauer parameters", "of": {"nucleus": "197Au"}, "method": {"name": "r²SCAN", "program": "dft", "known_error": "Those of linear gold(I) were 11 to 38% too small, and those of square-planar gold(III) up to 1.9 mm/s off, most of all where the measured one is near zero."}, "notes": ["Spin–orbit coupling is left out, which can move the gradients at and beside Au and Bi. In our tests it moved some heavy elements' by next to nothing, and Bi's in Bi₂Se₃ by over half."], "structure": {"cell": {"a": 5.725, "c": 27.717}, "sites": [["Ba", "3a", 0, 0, 0], ["Au", "3b", 0, 0, 0.5], ["Au", "6c", 0, 0, 0.3335], ["Au", "18h", 0.1652, 0.8348, 0.2497], ["Bi", "6c", 0, 0, 0.1496]], "relaxed_in": "r²SCAN", "starting_structure": "a calculated one from the Alexandria database"}, "values": {"sites": {"Au1": {"isomer_shift_mm_per_s": null, "quadrupole_splitting_mm_per_s": -2.17, "Vzz_1e21_V_per_m2": -20.5, "asymmetry": 0, "Vzz_axis": "along c"}, "Au2": {"isomer_shift_mm_per_s": null, "quadrupole_splitting_mm_per_s": -3.46, "Vzz_1e21_V_per_m2": -32.6, "asymmetry": 0, "Vzz_axis": "along c"}, "Au3": {"isomer_shift_mm_per_s": null, "quadrupole_splitting_mm_per_s": -2.26, "Vzz_1e21_V_per_m2": -19.5, "asymmetry": 0.75, "Vzz_axis": "at 33° to its shortest bond (to Au)"}}}, "ground_state": {"method": "r²SCAN", "program": "dft", "energy_above_hull_meV_per_atom": 11, "magnetic_order": "none"}, "notes_on_the_results": {"notes": ["The parameters are for atoms at rest. Velocities are for the γ ray of 77.3 keV. The splitting has the sign of eQVzz, for the ground level's tabulated quadrupole moment Q of +547 mb (Stone, IAEA, INDC(NDS)-0833, 2021). A site's number counts its element's sites in the structure's order.", "At Au1 the isomer shift comes out as +0.58 mm/s.", "At Au2 the isomer shift comes out as +2.12 mm/s.", "At Au3 the isomer shift comes out as +0.59 mm/s.", "By Löwdin's projections in the DFT code, Au1's d orbitals hold 9.76 electrons, and dxy + dx²−y² − (dxz + dyz)/2 − dz² is 0.00, with z along the axis of Vzz; Au2's d orbitals hold 9.74 electrons, and dxy + dx²−y² − (dxz + dyz)/2 − dz² is +0.03, with z along the axis of Vzz; Au3's d orbitals hold 9.74 electrons, and dxy + dx²−y² − (dxz + dyz)/2 − dz² is +0.02, with z along the axis of Vzz. These counts move charge from anions to cations, so they compare only between sites with like neighbours, and to about 0.03 electron. A positive imbalance makes Vzz more positive, but uneven p orbitals, which aren't counted, often outweigh it.", "The isomer shift is against a source in Pt, from the density at the nucleus by a straight line that is fitted to the measured shifts of 12 sites. It misses those by nearly a fifth of their range, so the shift isn't given as a value."]}, "run_times": {"this_property": ["r²SCAN single point with electric field gradients (12 atoms, 864 k-points): 68 s on 4 vCPUs (Intel Xeon).", "r²SCAN single point with electric field gradients on a coarser k-mesh as a check (12 atoms, 392 k-points): 94 s on 4 vCPUs (Intel Xeon).", "r²SCAN single point (12 atoms, 392 k-points): 42 s on 4 vCPUs (AMD EPYC).", "Together these used 14 vCPU-minutes."]}}